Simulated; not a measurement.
{"formula": "SrIrO3", "space_group": "P-1", "property": "band gap", "method": {"name": "HSE06, without phonons or spin–orbit coupling", "program": "dft", "known_error": "In our one test on a magnet of a 4d or 5d metal HSE06's gap was about 2 eV wider than the measured one, and in 44 magnetic insulators of 3d metals it missed by 0.7 eV on average."}, "notes": ["The least direct gap is taken within one spin.", "HSE06's band edges were sought on its k-mesh, at points where the ground state's bands lie at or near their edges, and where its own levels pointed to a narrower gap. So a place that symmetry doesn't fix is usually taken from those bands, and is only rough.", "HSE06 with spin–orbit coupling isn't set up here for magnets.", "Spin–orbit coupling, which is left out, may change this gap.", "An atomic sphere holds only a third to three quarters of a 4d or 5d ion's spin.", "Coordinates of k are in the reciprocal axes of the conventional cell.", "The remaining notes are on the crystal's structure and ground state.", "Without a U, r²SCAN can turn an insulating oxide or halide with moments into a metal.", "r²SCAN can give a metal moments that are too large, or that the real one lacks, and can choose the wrong order."], "caution": "Some of these results are doubtful; see the notes after them.", "values": {"band_gap_eV": 0.65, "gap_type": "indirect", "valence_top_at": "zone-boundary point k = (0.5, −0.5, 0.5)", "conduction_bottom_at": "zone-boundary point k = (0, 0.5, 0)", "least_direct_gap_eV": 0.74, "least_direct_gap_at": "near k = (0.41, −0.47, 0.39)", "band_gap_with_spin_orbit_eV": null, "sizes_of_the_largest_moments_within_atomic_spheres_μB": {"Ir": 0.75, "O": 0.17}}, "measured": ["Measured on SrIrO3 (Pnma): band gap 0 eV (a metal, no gap)."], "structure": {"cell": {"a": 5.568, "b": 5.577, "c": 14.079, "alpha": 91.7, "beta": 91.59, "gamma": 119.71}, "sites": [["Sr", "2i", 0.0005, 0.0028, 0.2498], ["Sr", "2i", 0.329, 0.6534, 0.3997], ["Sr", "2i", 0.3489, 0.6736, 0.1014], ["Ir", "1a", 0, 0, 0], ["Ir", "1b", 0, 0, 0.5], ["Ir", "2i", 0.3153, 0.6461, 0.8443], ["Ir", "2i", 0.3521, 0.6835, 0.6559], ["O", "2i", 0.0227, 0.4954, 0.7354], ["O", "2i", 0.0725, 0.2775, 0.9038], ["O", "2i", 0.0749, 0.786, 0.9019], ["O", "2i", 0.2049, 0.3974, 0.5473], ["O", "2i", 0.2092, 0.92, 0.5986], ["O", "2i", 0.2822, 0.076, 0.4044], ["O", "2i", 0.4, 0.2062, 0.0458], ["O", "2i", 0.496, 0.5021, 0.7496], ["O", "2i", 0.4989, 0.0243, 0.2361]], "relaxed_in": "r²SCAN", "starting_structure": "a calculated one from the Materials Project"}, "ground_state": {"method": "r²SCAN", "program": "dft", "energy_above_hull_meV_per_atom": 38, "band_gap_eV": 0.0, "magnetic_order": "ferrimagnetic"}, "notes_on_the_results": {"notes": ["Both edges belong to the minority spin.", "HSE06 can hold up moments and open a false gap in a compound of a 4d or 5d metal that is really a metal, as many ruthenates and molybdates are.", "The structure was relaxed as a metal's, since r²SCAN leaves it no gap.", "The remaining notes are on the crystal's structure and ground state.", "The crystal's structure is within 0.1 Å of space group C2/c.", "The crystal's relaxation began in space group Cmcm with 30 atoms in the primitive cell, and didn't keep that symmetry.", "The crystal lies 38 meV per atom above another structure of this formula, one built by analogy with a form of CaIrO₃, in space group Cmcm.", "Against the structure on which the magnetic orders were first compared, the lowest one's relaxation strains the crystal by up to 3.4% and shifts atoms by up to 0.98 Å.", "The ground state leaves out spin–orbit coupling, which is strong on Ir, and can change or remove the moments, and with them the order and any gap.", "A further run with spin–orbit coupling ended with markedly other moments than the ground state's, which may or may not be the coupling's doing."]}, "run_times": {"this_property": ["HSE06 single point with band energies, 4 runs (30 atoms, 50 k-points, spin-polarised): from 3.4 min to 4.8 min (both of those: bands at 13 k-points) on 32 vCPUs (Intel Xeon), summing to 17 min.", "PBEsol+U single point, 6 runs (30 atoms, 9 k-points, spin-polarised): 17 to 30 s each on 4 vCPUs (Intel Xeon), summing to 2.5 min.", "PBEsol+U search for the lowest filling of the orbitals (30 atoms, 9 k-points, spin-polarised, light settings): 3.5 min on 4 vCPUs (Intel Xeon).", "Together these used 9.2 vCPU-hours."]}}